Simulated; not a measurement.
{"material": "amorphous SiO₂/largely crystalline HfO₂ with an oxide layer of 75% Gd and 25% Ba", "family": "dipole layers between amorphous silica and largely crystalline hafnia", "design": {"dopant": "Ba", "codopant": "Gd", "share": 75}, "added_cations_1e14_per_cm2": {"Ba": 1.81, "Gd": 5.44}, "method": "Learned potentials made this structure. NEP89 quenched the two films, and PET-MAD relaxed them, and then, with every mass set to 25 u, melted the middle of the stack at 5000 K, held it at 3200 K for 4.5 ps, cooled it to 1400 K in 9 ps and then to 100 K, and relaxed it. r²SCAN in VASP at 420 eV (PAW, Γ point, dipole correction) then relaxed it for up to 12 steps, towards 0.12 eV/Å. Atoms tagged 0 stayed where the potentials put them, and those tagged 2 moved as one body. A threshold shift is the vacuum step of a blank, which is the same stack with a layer of HfO₂, less this stack's. The learned potential is poor for open 4f shells, so it melted Y in place of Gd, and only the DFT relaxation tells the two apart. There Gd is trivalent, with its 4f electrons held in the core, so their levels are left out of the gap. Our DFT code has no PAW file of Eu, Gd or Yb with 4f in the core, so VASP calculated these cells. The undoped ones are our DFT code's.", "check_against_measurements": "This method missed its check: for six elements, differences between mean shifts were 0.32 V off, where 0.25 was allowed and predicting no change gives 0.44. That supports a large change's direction, and not its size. The other quantities are unchecked. No measured shift was compared for Ba. Measured with Gd alone, in other stacks: about −0.35 V from a cap of unknown dose, though +0.11 V without the gate's silicon overlayer (Caraveo-Frescas et al., Applied Physics Letters, 2012).", "limits": "There is no silicon channel, gate metal or fixed charge, and the layer was put at the interface by hand. The potentials have no explicit long-range electrostatics. PET-MAD's energies favour large dipoles more than r²SCAN's do, so it probably exaggerates differences between layers. The slab's free faces can set its gap. The melt's height is fixed by an assumed volume for each oxide, which the added thickness mostly repeats.", "note": "This is one small glass. Its step scatters from glass to glass by 0.6 to 1.2 V, depending on the layer, so only the mean of many is a prediction. A state's shares are of its weight inside VASP's PAW spheres, and another division would give other shares.", "zero_of_the_shifts": "The blank only adds HfO₂ to HfO₂, which should shift nothing, yet its vacuum step lies 0.26 ± 0.05 V from that of the stack with no layer, for an unknown cause. So the zero of these shifts is unsure by about that much, and those from the blank were mostly more negative than the measured ones.", "threshold_shift_of_all_cells_V": {"mean": -0.857, "standard_error": 0.074, "cells": 128, "mean_from_the_stack_with_no_layer": -0.592}, "r2SCAN": {"vacuum_step_hafnia_less_silica_eV": -1.41, "slab_gap_eV": 4.094, "highest_filled_state_shares": {"Si": 0.0, "O": 0.98, "Hf": 0.0, "Gd": 0.0, "Ba": 0.01}, "lowest_empty_state_shares": {"Si": 0.0, "O": 0.15, "Hf": 0.85, "Gd": 0.0, "Ba": 0.0}, "threshold_shift_V": -0.456, "largest_force_left_eV_per_angstrom": 0.258, "dopants": {"Ba": {"effective_coordination_number": 5.8, "oxygen_bond_angstrom": 2.704, "share_of_its_oxygens_on_Si": 0.64, "share_of_its_oxygens_on_Hf": 0.36}, "Gd": {"effective_coordination_number": 5.47, "oxygen_bond_angstrom": 2.319, "share_of_its_oxygens_on_Si": 0.5, "share_of_its_oxygens_on_Hf": 0.5}}, "Si_O_Si_bridges": 42, "oxygens_on_one_Si": 12, "O_O_bonds": 0}, "structure_from_the_learned_potentials": {"cell_angstrom": [10.5, 10.5, 29.0], "elements": "Si O O O O Si O Si O O O O O O O O Si O O O O Si Si O Si Si Si Si O O O O O O O O O Si O O O Si Si O O O Si O Si Si Si Si O O Si O O O O O O O Si Si O O Si Si O Si O O O O O O O Hf O O O O O O Hf Hf Hf Hf Hf Hf Hf O O Hf Hf Hf Hf Hf Hf Hf Hf Hf Hf O O O O O Hf O O O Hf O O Hf O O O O O O O O O O O O O Hf O O Hf O O O O O Hf O O O O O O Gd Gd O O O Ba Gd O Gd O O Ba O O Gd O Gd O", "tags": "0000011001100101111111111000100010000001101111100111010010010100111111102211121211121211122221211111122122122111212211122212221222112222111221121111111111111111111", "positions_angstrom": [[9.438, 1.567, 7.15], [3.667, 6.087, 7.31], [10.252, 8.343, 5.53], [7.912, 2.169, 7.303], [0.241, 3.894, 8.431], [9.265, 7.659, 12.447], [1.706, 6.684, 16.522], [0.986, 3.529, 7.058], [6.335, 0.138, 7.064], [6.669, 4.543, 9.856], [1.904, 2.265, 10.021], [3.45, 8.221, 8.833], [4.907, 9.695, 5.173], [0.82, 2.198, 13.397], [9.073, 8.654, 8.029], [2.649, 3.674, 12.209], [1.608, 3.607, 13.469], [3.492, 1.158, 11.813], [0.435, 4.736, 13.154], [3.846, 9.128, 12.829], [1.609, 10.308, 13.118], [6.358, 6.107, 10.249], [7.168, 2.993, 12.985], [1.393, 5.929, 9.824], [0.068, 5.197, 9.399], [6.342, 1.71, 7.42], [2.511, 9.424, 8.243], [1.383, 8.343, 5.733], [7.93, 8.283, 13.173], [2.467, 2.821, 7.18], [5.47, 8.047, 7.113], [5.261, 2.635, 6.604], [6.468, 2.621, 11.586], [9.355, 0.16, 6.369], [1.267, 4.969, 6.384], [10.402, 2.577, 6.294], [9.43, 6.233, 8.77], [3.481, 10.419, 5.584], [10.253, 1.352, 8.544], [1.737, 10.25, 9.375], [5.005, 6.404, 9.401], [2.72, 5.62, 6.063], [4.144, 8.338, 14.266], [9.84, 4.487, 10.692], [6.069, 2.0, 9.007], [5.954, 6.292, 11.782], [0.321, 0.762, 12.775], [7.583, 8.795, 5.784], [6.082, 9.27, 6.249], [3.089, 2.559, 11.086], [3.212, 0.162, 13.092], [8.87, 7.623, 9.318], [2.229, 6.995, 5.299], [0.092, 0.828, 11.155], [9.071, 9.065, 6.44], [2.196, 9.582, 5.014], [8.768, 6.037, 12.561], [1.453, 8.596, 7.339], [3.56, 4.339, 5.396], [7.314, 7.274, 9.649], [3.37, 10.364, 7.225], [9.461, 8.03, 10.826], [4.518, 7.212, 8.122], [3.714, 2.834, 6.083], [8.729, 3.38, 12.746], [2.244, 4.066, 14.857], [9.584, 4.647, 12.243], [5.911, 3.126, 10.154], [9.529, 0.17, 13.452], [0.826, 1.07, 9.74], [4.304, 3.315, 10.335], [3.457, 1.497, 5.154], [0.262, 9.776, 21.959], [3.766, 2.003, 22.167], [2.029, 8.576, 20.138], [9.078, 8.598, 20.229], [4.914, 3.476, 16.545], [7.265, 0.53, 23.548], [7.058, 3.272, 18.223], [7.261, 9.776, 21.961], [3.595, 0.89, 18.07], [5.488, 8.604, 20.328], [3.686, 6.125, 18.208], [5.513, 6.937, 23.979], [7.188, 4.503, 19.777], [3.764, 0.529, 23.547], [7.208, 9.812, 19.854], [5.279, 2.292, 18.333], [1.86, 7.148, 18.498], [2.013, 8.368, 22.444], [9.014, 3.121, 22.463], [9.012, 4.495, 23.933], [2.014, 1.68, 23.983], [0.325, 9.899, 19.732], [5.514, 8.367, 22.443], [9.217, 1.025, 17.346], [1.996, 2.067, 18.764], [5.614, 7.164, 18.277], [8.988, 7.548, 18.09], [3.777, 4.824, 19.905], [3.853, 9.922, 19.748], [7.262, 5.787, 23.558], [3.763, 5.787, 23.558], [1.927, 3.287, 20.422], [9.012, 6.936, 23.979], [5.512, 9.741, 23.91], [8.969, 2.578, 16.234], [2.011, 4.495, 23.932], [5.514, 3.119, 22.464], [2.976, 8.767, 15.305], [7.167, 8.642, 18.196], [0.607, 3.452, 18.227], [0.263, 5.786, 23.557], [5.456, 3.322, 20.286], [3.761, 4.527, 21.978], [0.264, 0.53, 23.547], [6.239, 1.049, 16.816], [5.616, 8.892, 14.8], [0.367, 8.647, 18.104], [0.262, 4.528, 21.977], [5.513, 4.495, 23.932], [7.264, 4.529, 21.977], [4.095, 8.731, 18.116], [0.264, 2.005, 22.168], [9.016, 9.74, 23.912], [2.012, 6.936, 23.977], [5.536, 5.837, 19.867], [3.763, 7.251, 22.162], [0.262, 7.25, 22.16], [9.014, 8.366, 22.444], [2.007, 5.823, 20.066], [9.014, 3.731, 20.322], [2.015, 3.119, 22.464], [9.014, 1.679, 23.985], [7.263, 7.25, 22.161], [7.265, 2.005, 22.169], [8.795, 0.476, 19.275], [10.448, 6.167, 18.687], [0.325, 4.558, 19.859], [5.516, 1.68, 23.986], [2.014, 9.742, 23.912], [2.029, 0.567, 20.124], [5.627, 0.594, 19.626], [3.758, 9.775, 21.959], [5.722, 6.417, 16.455], [4.412, 10.319, 16.285], [3.775, 5.312, 16.062], [9.324, 7.182, 16.206], [3.538, 3.402, 18.536], [3.785, 0.774, 14.446], [3.004, 6.653, 11.41], [7.726, 10.15, 14.413], [9.12, 10.0, 16.146], [6.553, 6.536, 13.831], [0.572, 0.754, 18.022], [7.7, 6.092, 18.627], [10.397, 4.749, 16.076], [6.614, 4.256, 13.904], [7.037, 1.716, 13.97], [6.843, 2.997, 15.843], [4.256, 6.726, 14.052], [0.554, 8.382, 15.419], [0.078, 7.803, 13.362]]}, "structure_after_r2SCAN": {"cell_angstrom": [10.5, 10.5, 29.0], "elements": "Si O O O O Si O Si O O O O O O O O Si O O O O Si Si O Si Si Si Si O O O O O O O O O Si O O O Si Si O O O Si O Si Si Si Si O O Si O O O O O O O Si Si O O Si Si O Si O O O O O O O Hf O O O O O O Hf Hf Hf Hf Hf Hf Hf O O Hf Hf Hf Hf Hf Hf Hf Hf Hf Hf O O O O O Hf O O O Hf O O Hf O O O O O O O O O O O O O Hf O O Hf O O O O O Hf O O O O O O Gd Gd O O O Ba Gd O Gd O O Ba O O Gd O Gd O", "tags": "0000011001100101111111111000100010000001101111100111010010010100111111102211121211121211122221211111122122122111212211122212221222112222111221121111111111111111111", "positions_angstrom": [[9.438, 1.567, 7.15], [3.667, 6.087, 7.31], [10.252, 8.343, 5.53], [7.912, 2.169, 7.303], [0.241, 3.894, 8.431], [9.288, 7.616, 12.381], [1.589, 6.668, 16.309], [0.986, 3.529, 7.058], [6.335, 0.138, 7.064], [6.688, 4.558, 9.79], [1.875, 2.248, 10.022], [3.45, 8.221, 8.833], [4.907, 9.695, 5.173], [0.782, 2.115, 13.335], [9.073, 8.654, 8.029], [2.726, 3.525, 12.199], [1.596, 3.499, 13.368], [3.66, 1.069, 11.552], [0.481, 4.654, 12.985], [3.906, 9.021, 12.664], [1.734, 10.307, 12.854], [6.366, 6.111, 10.228], [7.164, 2.987, 12.893], [1.362, 5.9, 9.85], [0.044, 5.187, 9.384], [6.342, 1.71, 7.42], [2.511, 9.424, 8.243], [1.383, 8.343, 5.733], [7.956, 8.258, 13.085], [2.467, 2.821, 7.18], [5.47, 8.047, 7.113], [5.261, 2.635, 6.604], [6.453, 2.63, 11.507], [9.355, 0.16, 6.369], [1.267, 4.969, 6.384], [10.402, 2.577, 6.294], [9.43, 6.233, 8.77], [3.481, 10.419, 5.584], [10.253, 1.352, 8.544], [1.731, 10.245, 9.372], [5.01, 6.4, 9.388], [2.72, 5.62, 6.063], [4.076, 8.281, 14.16], [9.754, 4.443, 10.61], [6.06, 1.986, 8.995], [5.956, 6.27, 11.758], [0.363, 0.667, 12.703], [7.583, 8.795, 5.784], [6.082, 9.27, 6.249], [3.146, 2.509, 10.983], [3.339, 0.09, 12.835], [8.868, 7.624, 9.298], [2.229, 6.995, 5.299], [0.004, 0.796, 11.115], [9.071, 9.065, 6.44], [2.196, 9.582, 5.014], [8.792, 6.0, 12.52], [1.453, 8.596, 7.339], [3.56, 4.339, 5.396], [7.314, 7.283, 9.635], [3.37, 10.364, 7.225], [9.473, 8.03, 10.783], [4.518, 7.212, 8.122], [3.714, 2.834, 6.083], [8.738, 3.343, 12.699], [2.15, 3.944, 14.792], [9.575, 4.607, 12.163], [5.907, 3.16, 10.087], [9.701, -0.023, 13.518], [0.803, 1.051, 9.735], [4.297, 3.371, 10.238], [3.457, 1.497, 5.154], [0.109, 9.684, 21.659], [3.613, 1.91, 21.867], [1.933, 8.493, 19.859], [8.906, 8.513, 19.94], [4.754, 3.026, 16.29], [7.112, 0.438, 23.247], [6.889, 3.29, 18.013], [7.108, 9.684, 21.66], [3.481, 0.863, 17.838], [5.342, 8.496, 20.049], [3.554, 6.147, 18.016], [5.36, 6.845, 23.678], [7.062, 4.502, 19.551], [3.611, 0.436, 23.246], [7.034, 9.729, 19.594], [5.162, 2.244, 18.194], [1.662, 7.084, 18.281], [1.86, 8.275, 22.143], [8.861, 3.028, 22.163], [8.859, 4.402, 23.632], [1.862, 1.588, 23.683], [0.131, 9.911, 19.459], [5.361, 8.275, 22.143], [8.772, 0.997, 17.205], [1.837, 2.006, 18.46], [5.494, 7.104, 18.07], [8.84, 7.534, 17.845], [3.627, 4.796, 19.651], [3.685, 9.832, 19.46], [7.11, 5.694, 23.257], [3.61, 5.695, 23.257], [1.742, 3.168, 20.13], [8.86, 6.844, 23.678], [5.359, 9.649, 23.61], [8.914, 2.582, 16.137], [1.858, 4.402, 23.632], [5.361, 3.027, 22.164], [2.92, 8.848, 15.136], [7.013, 8.584, 17.922], [0.625, 3.534, 17.89], [0.11, 5.694, 23.256], [5.318, 3.27, 20.036], [3.608, 4.435, 21.678], [0.111, 0.438, 23.246], [6.58, 0.924, 16.751], [5.58, 8.762, 14.707], [0.235, 8.622, 17.872], [0.109, 4.436, 21.676], [5.36, 4.403, 23.631], [7.111, 4.436, 21.677], [4.088, 8.73, 17.822], [0.111, 1.913, 21.867], [8.863, 9.647, 23.611], [1.859, 6.844, 23.676], [5.393, 5.772, 19.632], [3.61, 7.158, 21.861], [0.109, 7.158, 21.859], [8.861, 8.274, 22.143], [1.841, 5.731, 19.81], [8.879, 3.66, 20.014], [1.862, 3.027, 22.163], [8.861, 1.587, 23.685], [7.11, 7.158, 21.86], [7.112, 1.912, 21.868], [8.616, 0.428, 19.196], [10.275, 6.138, 18.453], [0.187, 4.487, 19.559], [5.363, 1.587, 23.685], [1.861, 9.649, 23.611], [1.887, 0.477, 19.806], [5.466, 0.515, 19.398], [3.606, 9.683, 21.658], [5.684, 6.144, 16.308], [4.479, 10.378, 16.076], [3.656, 5.141, 15.941], [9.153, 7.161, 15.96], [3.426, 3.402, 18.28], [3.958, 0.736, 14.154], [3.05, 6.575, 11.367], [7.71, 10.125, 14.303], [9.022, 9.939, 16.072], [6.538, 6.561, 13.845], [0.236, 0.836, 17.924], [7.568, 6.092, 18.444], [10.27, 4.767, 15.797], [6.613, 4.271, 13.774], [7.03, 1.712, 13.876], [6.803, 3.111, 15.722], [4.139, 6.662, 14.004], [0.451, 8.486, 15.266], [0.136, 7.73, 13.237]]}, "run_times": ["melt and quench of 2 cells with the learned potential PET-MAD, 64 runs (163 atoms): 2,073 to 5,103 s each on 4 vCPUs (AMD EPYC, Intel Xeon).", "r²SCAN relaxation in VASP, 128 runs (163 atoms): 1,079 to 4,768 s each on 16 vCPUs (AMD EPYC, Intel Xeon).", "HSE06 single point in VASP, 4 runs (163 atoms): 1,829 to 2,457 s each on 16 vCPUs (AMD EPYC, Intel Xeon)."]}